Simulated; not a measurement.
{"property": "how strain changes a point defect's energies", "host": "zinc-blende CdTe", "formula": "CdTe", "defect": "Bi on a site of Cd", "symbol": "Bi_Cd", "method": "Plane-wave PAW DFT, in a supercell of 256 sites with one k-point away from Γ, Gaussian smearing of 0.01 eV and no symmetry, at 0 K and without vibrations, dispersion or spin–orbit coupling. Each charge starts from its own lowest site, structure and spin, which a search of many sites, rebonded shapes and random moves had found in r²SCAN and HSE06, without strain. HSE06 relaxed the atoms to 0.005 eV/Å without strain, and to 0.01 at each strain of the series. DD-r²SCAN and r²SCAN each moved the atoms again, without strain. Each method has its own lattice and elastic constants, and its cutoff's middle is 390 eV in HSE06, 450 eV in DD-r²SCAN and 450 eV in r²SCAN. DD-r²SCAN is a dielectric-dependent global hybrid on r²SCAN, whose 13.3% of exact exchange is the inverse of r²SCAN's optical permittivity. Each relaxed cell was searched for lower electronic states. A strained one starts from the unstrained structure and magnetic order, so another form may come lower under strain. Dipoles come from the stress less the perfect supercell's, averaged over the defect's own symmetry. Charged formation energies have Kumagai and Oba's correction, with r²SCAN's static permittivity and its slope in the strain. Their dipoles take the band edge's own slope, in place of the program's estimated offset.", "known_error": "Against measurements, and as a share of their mean size, HSE06 missed the volumes of 12 dopants in Si, Ge, GaAs and diamond by 20% on average, the pressure shifts of 16 levels in Si, Ge, GaAs and InP by 19%, and the traceless dipoles of 6 defects in Si and diamond by 26%, with every clear sign right. Most of those levels' shifts are largely the band's own. No other host was checked, and so no oxide or nitride.", "definitions": "Strain and stress are positive in tension. The conventional cell's a lies along x and its b in the plane of x and y, and tensors are listed as xx, yy, zz, yz, xz and xy. The elastic dipole is minus the formation energy's slope in the strain, with the atoms' chemical potentials fixed. The relaxation volume is that energy's slope in the pressure, where 1 Å³ is 6.24 meV/GPa. It's the crystal's change of volume at a fixed number of sites. An atom's listed neighbours are only its nearest, and may leave out bonds that are over about a tenth longer. A charged defect's values depend on where its electrons go, and have the Fermi level tied to the valence band's top unless they name the conduction band. Where a strain splits either edge, dipoles and slopes take its mean, while the series takes the highest valence state and the lowest conduction one. Under biaxial strain the crystal is a film on the named plane with a free face, and under uniaxial stress a bar along the named direction with free sides, both by linear elasticity.", "notes": [], "host_crystal": {"space_group": "F-43m", "a_b_c_Å": {"HSE06": [6.564, 6.564, 6.564], "DD-r²SCAN": [6.542, 6.542, 6.542], "r²SCAN": [6.557, 6.557, 6.557]}, "volume_per_atom_Å3": {"HSE06": 35.35, "DD-r²SCAN": 34.99, "r²SCAN": 35.25}, "bulk_modulus_GPa": {"HSE06": 40, "DD-r²SCAN": 42, "r²SCAN": 40}, "elastic_constants_in_HSE06_GPa": {"C11": 52, "C12": 33, "C44": 20}, "band_gap_eV": {"HSE06": 1.5, "DD-r²SCAN": 1.83, "r²SCAN": 1.17}, "gap_under_pressure_meV_per_GPa": {"HSE06": 86.0, "DD-r²SCAN": 83.7, "r²SCAN": 79.7}, "dipole_to_add_per_unit_charge_for_the_conduction_band_in_HSE06_eV": [3.4, 3.4, 3.4, 0.0, 0.0, 0.0]}, "states": [{"charge": 1, "net_spin_μB": 0, "structure_in_HSE06": {"point_group_within_0.04_Å": "-43m", "in_words": "One Bi has 4 Te at 3.02 Å, and lies on a site of Cd, which in the perfect crystal has 4 neighbours at a mean 2.84 Å.", "nearest_atoms_Å": ["Bi 0.00 0.00 0.00", "Te -1.75 -1.74 -1.74", "Te 1.75 1.75 -1.75", "Te -1.75 1.74 1.75", "Te 1.74 -1.75 1.75"]}, "Bader_charges_and_volumes_in_HSE06": "Bi +0.84 e and 34.2 Å³; the perfect host's Cd +0.63 e and 24.9 Å³; the perfect host's Te -0.63 e and 45.7 Å³", "elastic_dipole_eV": {"HSE06": [5.8, 5.8, 5.8, 0.0, 0.0, 0.0], "DD-r²SCAN": [6.1, 6.1, 6.1, 0.0, 0.0, 0.0], "r²SCAN": [6.0, 6.0, 6.0, 0.0, 0.0, 0.0]}, "relaxation_volume_Å3": {"HSE06": 23.5, "DD-r²SCAN": 23.5, "r²SCAN": 23.8}, "relaxation_volume_with_the_Fermi_level_at_the_conduction_band_Å3": {"HSE06": 37.2, "DD-r²SCAN": 36.9, "r²SCAN": 36.5}, "slopes_of_the_formation_energy": {"meV_per_%_of_biaxial_strain": {"(0 0 1)": {"HSE06": -41, "DD-r²SCAN": -40, "r²SCAN": -39}}, "meV_per_%_of_strain_under_uniaxial_stress": {"[1 1 0]": {"HSE06": -20, "DD-r²SCAN": -20, "r²SCAN": -20}}}}], "agreement_of_the_methods": "Each of the defect's volumes and slopes has 3 methods. Of the 4 that aren't close to zero, they agree on every sign, and their range is a median 2% of the largest size.", "series_in_HSE06": {"hydrostatic_pressure": {"volume_change_%": [-1.5, 0.0, 1.5], "pressure_GPa": [0.61, 0.0, -0.57], "band_gap_eV": [1.552, 1.501, 1.45], "charge_+1": {"change_in_formation_energy_meV": [89, 0, -85], "the_same_at_the_conduction_band_meV": [140, 0, -135], "mean_distance_from_Bi_to_its_4_nearest_Te_Å": [3.011, 3.021, 3.031]}}, "biaxial_strain_on_(0 0 1)": {"strain_%": [-2.0, -1.0, 0.0, 1.0, 2.0], "stress_GPa": [-0.88, -0.43, 0.0, 0.41, 0.79], "volume_change_per_unit_strain": 0.7, "band_gap_eV": [1.487, 1.497, 1.501, 1.427, 1.356], "rise_of_the_valence_top_beyond_its_mean_slope_meV": [56, 27, 0, 48, 92], "what_spin–orbit_coupling_would_add_to_that_rise_meV": [2, 1, 0, -23, -43], "charge_+1": {"change_in_formation_energy_meV": [132, 66, 0, 7, 7], "the_same_at_the_conduction_band_meV": [119, 63, 0, -67, -138], "mean_distance_from_Bi_to_its_4_nearest_Te_Å": [3.012, 3.017, 3.021, 3.026, 3.031]}}, "uniaxial_stress_along_[1 1 0]": {"strain_%": [-1.0, 0.0, 1.0], "stress_GPa": [-0.42, 0.0, 0.41], "volume_change_per_unit_strain": 0.35, "band_gap_eV": [1.472, 1.501, 1.464], "rise_of_the_valence_top_beyond_its_mean_slope_meV": [40, 0, 24], "what_spin–orbit_coupling_would_add_to_that_rise_meV": [-18, 0, -5], "charge_+1": {"change_in_formation_energy_meV": [58, 0, 2], "the_same_at_the_conduction_band_meV": [29, 0, -35], "mean_distance_from_Bi_to_its_4_nearest_Te_Å": [3.019, 3.021, 3.024]}}}, "run_times": ["HSE06 relaxation and search for lower states of the perfect supercell, in the DFT code (256 atoms): 171 s on one H100.", "HSE06 relaxation and search for lower states, in the DFT code (256 atoms): 172 s on one H100.", "HSE06 relaxations and searches for lower states under strain of the perfect supercell, in the DFT code, 3 runs (256 atoms): 313 to 651 s each on one H100.", "HSE06 relaxations and searches for lower states under strain, in the DFT code (256 atoms): 1,280 s on one H100.", "DD-r²SCAN relaxation and search for lower states of the perfect supercell, in the DFT code (256 atoms): 246 s on one H100.", "DD-r²SCAN relaxation and search for lower states, in the DFT code (256 atoms): 258 s on one H100.", "r²SCAN relaxation and search for lower states of the perfect supercell, in the DFT code (256 atoms): 874 s on 32 vCPUs (Intel Xeon).", "r²SCAN relaxation and search for lower states, in the DFT code (256 atoms): 923 s on 32 vCPUs (AMD EPYC 9755)."]}